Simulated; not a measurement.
{"formula": "Hf3GeO8", "space_group": "I-42m", "property": "piezoelectric response", "method": {"name": "r²SCAN, from the Berry phases and stresses of strained cells, the Born charges and the vibrations at Γ, at 0 K", "program": "dft", "known_error": "In our tests of r²SCAN on three crystals like wurtzite, d₃₃ was 2 to 20% from the measured one, and a soft crystal's coefficients, or those whose electrons' and atoms' parts largely cancel, can be much further off."}, "notes": ["The coefficients are the independent ones of one domain, in Voigt's notation, with x along a and y in the plane of a and b. e is for a held strain, and d for a free crystal.", "The values leave out spin–orbit coupling.", "The remaining notes are on the crystal's structure and ground state.", "The gap in r²SCAN is typically 20 to 30% too narrow, by our tests."], "structure": {"cell": {"a": 4.984, "c": 10.441}, "sites": [["Hf", "2a", 0, 0, 0], ["Hf", "4d", 0, 0.5, 0.25], ["Ge", "2b", 0, 0, 0.5], ["O", "8i", 0.1966, 0.1966, 0.1599], ["O", "8i", 0.2148, 0.2148, 0.4113]], "relaxed_in": "r²SCAN", "starting_structure": "a calculated one from the Materials Project"}, "values": {"largest_longitudinal_e_C_per_m2": 2.35, "largest_longitudinal_d_pC_per_N": 65.0, "largest_shear_d_pC_per_N": 165, "size_of_hydrostatic_d_pC_per_N": 0.0, "largest_longitudinal_g_mV_m_per_N": 149, "largest_thickness_coupling_k2_percent": 8.9, "largest_shear_thickness_coupling_k2_percent": 66.0, "largest_clamped_film_e31f_C_per_m2": 6.23, "largest_harvesting_figure_GPa": 105, "e_C_per_m2": {"e14": 2.69, "e36": 0.74}, "d_pC_per_N": {"d14": 165, "d36": 7.5}, "elastic_constants_GPa": {"C11": 403, "C12": 219, "C13": 124, "C33": 357, "C44": 16.3, "C66": 98.6}}, "ground_state": {"method": "r²SCAN", "program": "dft", "energy_above_hull_meV_per_atom": 12, "magnetic_order": "none"}, "notes_on_the_results": {"notes": ["The longitudinal e is largest in size along (x, y, z) = (0.58, 0.58, 0.58), at +2.35 C/m². Of that, −0.13 comes from the electrons with the atoms held, and +2.48 from the atoms' shifts, to which the vibration at 110 cm⁻¹ (72% Hf and 23% O, by kinetic energy) gives +1.54.", "A plate's most nearly longitudinal thickness vibration has a coupling k² of up to 8.9%, with the plate's normal along (x, y, z) = (0.52, 0.52, 0.69). Along it, the static permittivity with the cell held is 20.7, and the stiffness against stretching is 272 GPa. A shear thickness vibration's k² is up to 66.0%, with the normal along the lattice's [110].", "In a film that its substrate holds in the plane, the transverse coefficient e₃₁,f, which is the charge on its faces for a stretch in the plane, is up to 6.23 C/m² in size, with the film's normal along (x, y, z) = (0.69, 0.69, 0.23). The harvesting figure e₃₁,f²/ε is up to 105 GPa, with the normal along (x, y, z) = (0.67, 0.67, 0.34), where the film's relative permittivity is 36.4.", "In size, the largest longitudinal d is 65.0 pC/N, along (x, y, z) = (0.58, 0.58, 0.58). The largest voltage coefficient g of a plate with electrodes on its faces, which is d over the free crystal's permittivity, both along its normal, is 149 mV m/N, along (x, y, z) = (0.46, 0.46, 0.75). The largest shear coefficient of any cut is 165 pC/N in size, with the field along a, and the shear in the plane normal to the field. The crystal isn't polar, so an equal pressure on all sides gives no polarisation."]}, "run_times": {"this_property": ["r²SCAN DFPT Γ-point phonons, permittivity and Born charges with their ground state (12 atoms, 75 k-points, 144-point k-mesh for the field's response in a reduced basis): 3.2 min on 16 vCPUs (AMD EPYC).", "r²SCAN single point with Berry-phase polarisation, 5 runs (12 atoms, 5×5×5 k-mesh): 14 to 23 s each on 4 vCPUs (AMD EPYC), summing to 96 s.", "Together these used 58 vCPU-minutes."]}}